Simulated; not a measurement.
{"fragment": "CHCCHCCH", "formula": "C5H3", "face": "Ir(100)", "about": "Part of a network of reactions for the thermal atomic layer deposition of Ir on itself. The slab was cut from the crystal at rev-vdW-DF2's lattice (a = 3.859 Å), and is 7.7 Å thick, with its lowest 60% of atoms held. In rev-vdW-DF2 its surface energy is 22% above that of the lowest face that was tried, (111). In rev-vdW-DF2's tests of this slab with Cl, CO and an adatom, a finer k-mesh than the energies' moved an energy of adsorption by up to 0.009 eV (0.5%), a wider cell (where the site was the same) by 0.02 eV (0.9%), and more held layers by 0.06 eV (3.3%), where the percentages are of those energies' mean size. This face is as it was cut. A real clean Ir(100) takes on a denser, nearly hexagonal top layer, which many adsorbates undo, and which wasn't calculated.", "method": "Plane-wave PAW DFT. rev-vdW-DF2 made the structures and vibrations, from starts that learned potentials proposed, and r²SCAN+rVV10, optB88-vdW and RPBE are single points on those structures. optB88-vdW is close kin to rev-vdW-DF2, so their agreement shows little, and RPBE has no dispersion, so it binds large fragments too weakly. A star marks what is adsorbed. Each fragment is alone in its cell on a clean face, where a film that grows is crowded and rough. Energies are electronic, with no zero-point energy unless they say so. The slab is Ir80, with its lowest 48 atoms held, in a cell of 1.19 nm² by 25 Å, with a dipole correction. Its k-mesh is 2×2 shifted for structures and 3×3 shifted for energies, which are extrapolated from a Gaussian smearing of 0.2 eV. Each energy had a search for lower electronic states. rev-vdW-DF2's also tested for a magnet, and the other methods have spin only where it found one. Free molecules and solids were relaxed in rev-vdW-DF2 too, in cells and meshes of their own, and each method has one cutoff for them and the slab. Atoms count as bonded within 1.22 times the sum of their covalent radii plus 0.1 Å, and hollows of different stacking aren't told apart. Wavenumbers are with the slab held still, so by the reduced mass the stretch of a bond to one of its atoms is too low, by up to about half where that atom is much the lighter.", "search": "The learned potential PET-MAD relaxed 112 starts, which were made by docking it at random sites. It then tried 96 changes to the lowest. Another learned potential relaxed 144 more starts. DFT relaxed 3 of the proposed structures.", "known_errors": ["Against 9 binding energies of H, O and small molecules on Ru, Rh and Ir, derived from measurements, the mean absolute error was 0.33 eV (29% of the mean size) in rev-vdW-DF2, 0.49 (43%) in r²SCAN+rVV10, 0.33 (29%) in optB88-vdW and 0.29 (25%) in RPBE. In rev-vdW-DF2, all of them were too strong. RPBE's error is mostly that of NH₃ and two alkanes, which it binds too weakly or not at all. In rev-vdW-DF2, 7 differences between them of over 0.2 eV (0.61 on average) were 25% off, and 100% had the right sign. So rev-vdW-DF2 missed our pass mark (0.2 eV and 25%, with differences under 50% off and 85% right in sign). Trends between faces are barely tested. No measured case had a halogen, a precursor or a large ligand, or was on Mo or a compound.", "A random 75 early fragments were searched again, about three times as hard and from another seed. In rev-vdW-DF2 that found a state over 0.1 eV lower (3% of a mean formation energy) in 6 of them, by at most 0.8 eV. The larger ones among them had had about 50 to 65 starts on PET-MAD, where later ones have 112."], "first_starts_that_became_something_else_on_PET-MAD": {"CHCCHCC* + H*": 6, "CHCCHCHC*": 3, "CHC(CH)CCH*": 1, "CHCCCCH* + H*": 1}, "formation_energy_eV": {"reaction": "5 CH4(g) → CHCCHCCH* + 8.5 H2(g)", "rev-vdW-DF2": 4.13, "r²SCAN+rVV10": 4.5, "optB88-vdW": 4.34, "RPBE": 5.93, "range": "1.80 eV, 38% of their mean size (0.37 eV without RPBE)", "signs": "agree"}, "in_rev-vdW-DF2": {"bonded": "C to 2 Ir (×4); C to 1 Ir", "bonds_to_the_slab_Å": {"C1–Ir(s)": [2.08, 2.17], "C3–Ir(s)": [2.05, 2.13], "C4–Ir(s)": [2.17], "C6–Ir(s)": [2.06, 2.12], "C7–Ir(s)": [2.08, 2.17]}, "own_bonds_Å": {"C1–H2": 1.1, "C1–C3": 1.48, "C3–C4": 1.46, "C4–H5": 1.1, "C4–C6": 1.44, "C6–C7": 1.42, "C7–H8": 1.1}, "bader_charge_e": -0.72, "bader_charges_e": {"C1": -0.24, "H2": 0.07, "C3": -0.22, "C4": -0.03, "H5": 0.08, "C6": -0.26, "C7": -0.21, "H8": 0.08}, "work_function_eV": {"clean": 5.81, "with_it": 5.12}, "d_band_centre_of_the_bonded_atoms_when_clean_eV": -2.02, "largest_move_of_a_slab_atom_Å": 0.2, "wavenumbers_cm-1": "248 282 303 341 424 456 472 519 524 593 630 729 780 872 943 999 1063 1068 1155 1256 1398 2975 3006 3012", "poses_and_their_eV_above_it_on_the_structures_mesh": [["C to 2 Ir (×4); C to 1 Ir", 0.0], ["C to 2 Ir (×4); C to 1 Ir", 0.08]], "structure_Å": "C1 0.00 0.00 1.54; H2 0.52 0.00 2.52; C3 -1.47 -0.08 1.49; C4 -2.22 -1.14 2.16; H5 -1.71 -1.72 2.94; C6 -3.39 -1.73 1.56; C7 -4.32 -2.79 1.66; H8 -4.91 -2.93 2.58; Ir(s) 0.75 -1.40 0.08; Ir(s) 0.74 1.28 0.08; Ir(s) -1.89 -1.60 0.07; Ir(s) -2.01 1.31 0.08; Ir(s) -4.81 -1.34 0.13; Ir(s) -4.67 -4.13 0.12"}, "run_times": ["a search for a fragment's poses with the learned potential PET-MAD (88 atoms): 477 s on 16 vCPUs (Intel Xeon).", "relaxations with a learned potential, and not DFT (88 atoms): 21 s on one shared H100.", "rev-vdW-DF2 relaxation of a slab, 4 runs (80 to 88 atoms): 58 to 183 s each on 16 vCPUs (AMD EPYC, Intel Xeon).", "rev-vdW-DF2 single point on a slab, with a search for lower electronic states, 3 runs (80 to 88 atoms): 29 to 641 s each on 16 vCPUs (AMD EPYC, Intel Xeon).", "r²SCAN+rVV10 single point on a slab, with a search for lower electronic states, 2 runs (80 to 88 atoms): 193 to 441 s each on 16 vCPUs (AMD EPYC).", "optB88-vdW single point on a slab, with a search for lower electronic states, 2 runs (80 to 88 atoms): 49 to 89 s each on 16 vCPUs (AMD EPYC).", "RPBE single point on a slab, with a search for lower electronic states, 2 runs (80 to 88 atoms): 56 to 79 s each on 16 vCPUs (AMD EPYC, Intel Xeon).", "rev-vdW-DF2 force constants of an adsorbate by finite differences in the DFT code, 2 runs (88 atoms): 493 to 980 s each on 16 vCPUs (AMD EPYC, Intel Xeon)."]}